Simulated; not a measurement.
{"formula": "Sr2AlNbO6", "space_group": "Fm-3m", "property": "spin–orbit splittings at the band edges", "method": {"name": "r²SCAN with spin–orbit coupling", "program": "dft", "known_error": "In our tests on 11 semiconductors with no atom heavier than tellurium, r²SCAN's split-off energies were typically 5% under the measured ones (in Carrier and Wei, arXiv:cond-mat/0403409), while its gaps are usually too narrow, and its spin splittings have had only one test against measurement (Sakano et al., arXiv:1205.3005)."}, "notes": ["The bands, and so the gap, were made self-consistent with spin–orbit coupling, with no atom moved.", "The crystal has an inversion, which with time reversal keeps every level twofold, so no band's spins are split.", "The remaining notes are on the crystal's structure and ground state.", "In a wide-gap oxide of Ti, V, Nb, Ta, Mo or W, the gap in r²SCAN is typically 0 to 15% below the measured edge of absorption, by our tests."], "structure": {"cell": {"a": 7.787}, "sites": [["Sr", "8c", 0.25, 0.25, 0.25], ["Al", "4a", 0, 0, 0], ["Nb", "4b", 0.5, 0.5, 0.5], ["O", "24e", 0.2455, 0, 0]], "relaxed_in": "r²SCAN", "starting_structure": "a calculated one from the Materials Cloud three-dimensional crystals database, as copied in the data set Massive Atomic Diversity"}, "values": {"r²SCAN_gap_without_the_coupling_eV": 3.5, "r²SCAN_gap_with_the_coupling_eV": 3.46, "valence_top_at": "Γ", "conduction_bottom_at": "Γ", "valence_split_off_energy_eV": 0.018, "valence_spin_splitting_meV": 0, "valence_spin_splitting_coefficient_α_eV_Å": 0, "conduction_split_off_energy_eV": 0.1, "conduction_spin_splitting_meV": 0, "conduction_spin_splitting_coefficient_α_eV_Å": 0}, "ground_state": {"method": "r²SCAN", "program": "dft", "energy_above_hull_meV_per_atom": 0, "magnetic_order": "none"}, "notes_on_the_results": {"notes": ["Without the coupling, the valence edge at Γ is a threefold level. With it, the edge there is fourfold, counting spins, and a twofold level lies 18 meV lower, which is the split-off energy.", "Without the coupling, the conduction edge at Γ is a threefold level. With it, the edge there is fourfold, counting spins, and a twofold level lies 101 meV higher, which is the split-off energy."]}, "run_times": {"this_property": ["r²SCAN+SOC single point with band energies (10 atoms, 4×4×4 k-mesh, with a search for the band edges): 12 s on 16 vCPUs (AMD EPYC)."]}}